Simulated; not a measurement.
{"formula": "FePd12Cu3", "space_group": "P4/mmm", "property": "orbital make-up of the electronic states", "method": {"name": "r²SCAN, with Löwdin's projections of the states", "program": "our DFT code", "known_error": "In our tests on 61 crystals, our DFT code and VASP agreed within 0.05 eV on a centre and 1 point on a share nine times in ten, but another choice of orbitals often changes a share by 10 to 60% of itself, and typically moves a centre by 0.1 eV, or by 0.3 for an early metal's d and 0.7 for a metal's p."}, "notes": ["Our DFT code projects the states on free atoms' orbitals, made orthogonal by Löwdin's method, and our own script averages over energy, so counts and shares are approximate.", "A shell's centre is the mean energy of the middle 80% of its filled states, over all its element's atoms, and its marks are the means around their 10% and 90% points. Its count includes its share of the bonds, so a formally empty shell has one too.", "Energies are from the Fermi level, and states are counted down to −12 eV. A shell may have gaps between its marks, so its centre is a mean and needn't be a level. Weight in a distant band can pull a mark far out, and the centre too.", "Densities of states are of both spins, and are converged to about 5%, except beside narrow peaks and in dips. Those at the Fermi level are averaged over about 0.1 eV, so beside a steep edge they take in its tail.", "The rest of the states lies in shells that aren't named, such as most elements' outer s, or in no orbital, as between the atoms. Most metals' empty p shells aren't projected on, so their neighbours' counts and shares take in part of that weight.", "The remaining notes are on the crystal's structure and ground state.", "r²SCAN puts the magnetic metals Cr, Fe and Co too low in energy beside many of their compounds, so one that has been made can seem unstable, most of all where that element is among its competing phases.", "r²SCAN can give a metal moments that are too large, or that the real one lacks, and can choose the wrong order."], "structure": {"cell": {"a": 3.852, "c": 15.309}, "sites": [["Fe", "1a", 0, 0, 0], ["Pd", "1c", 0.5, 0.5, 0], ["Pd", "1d", 0.5, 0.5, 0.5], ["Pd", "2h", 0.5, 0.5, 0.2502], ["Pd", "4i", 0, 0.5, 0.1244], ["Pd", "4i", 0, 0.5, 0.3755], ["Cu", "1b", 0, 0, 0.5], ["Cu", "2g", 0, 0, 0.2508]], "relaxed_in": "r²SCAN", "starting_structure": "a calculated one from the Alexandria database"}, "values": {"filled_shells": {"Fe 3d": {"electrons_per_atom": 6.3, "centre_eV": -4.07, "lower_mark_eV": -5.5, "upper_mark_eV": -1.3}, "Pd 4d": {"electrons_per_atom": 9.3, "centre_eV": -2.74, "lower_mark_eV": -4.8, "upper_mark_eV": -0.7}, "Cu 3d": {"electrons_per_atom": 9.8, "centre_eV": -2.08, "lower_mark_eV": -3.7, "upper_mark_eV": -0.8}}, "states_at_the_fermi_level_per_eV_per_atom": 0.95, "mean_states_per_eV_per_atom_in_ranges_from_the_fermi_level": {"−1.5 to 0 eV": 1.65, "−0.3 to 0 eV": 0.98, "0 to 0.3 eV": 0.76, "0 to 1.5 eV": 0.51}, "shares_at_the_fermi_level_percent": {"Pd 4d": 80, "Fe 3d": 5, "Cu 3d": 4, "the rest": 12}, "states_at_the_fermi_level_per_eV_per_atom_of_its_element": {"Fe 3d": 0.74, "Pd 4d": 1.01, "Cu 3d": 0.19}}, "ground_state": {"method": "r²SCAN", "program": "our DFT code", "energy_above_hull_meV_per_atom": 20, "magnetic_order": "ferromagnetic"}, "notes_on_the_results": {"notes": ["Within 1.5 eV of the Fermi level the density of states, per eV and atom and averaged over about 0.1 eV, is highest (2.37) at −0.70 eV. Within 1.5 eV of the Fermi level it is lowest (0.27) at +1.35 eV."]}, "run_times": {"this_property": ["Our DFT code, r²SCAN single point with density of states, 2 runs (16 atoms, 1,445-point k-mesh for the density of states, spin-polarised): 59 s (243 k-points) and 98 s (784 k-points) on 16 vCPUs (AMD EPYC)."]}}